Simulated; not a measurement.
{"formula": "Ta", "space_group": "Im-3m", "property": "the elastic constants, and the bulk, shear and Young's moduli", "method": {"name": "small strains, starting from the crystal as relaxed in vdW-DF3-opt2", "program": "VASP 6.6.1", "run_in": "vdW-DF3-opt2", "as_run": ["VASP strained the relaxed crystal, in vdW-DF3-opt2."], "in_general": "The cell is strained slightly along each independent direction, its atoms are relaxed, and the elastic constants are read from the stresses, in the ground state's own method and magnetic order. The moduli are Hill's means for a dense polycrystal at 0 K. They say how a perfect crystal gives at first, and nothing of when it yields or breaks. Our DFT code, VASP or ABINIT gives the forces and stresses, and our own scripts fit the constants to them. Outside our DFT code they also relax the atoms, and they correct VASP's stress for its cutoff."}, "notes": ["VASP strained the relaxed crystal, in vdW-DF3-opt2."], "values": {"bulk_modulus_in_GPa": 205, "shear_modulus_in_GPa": 64, "Young's_modulus_in_GPa": 175}, "structure": {"cell": {"a": 3.294}, "sites": [["Ta", "2a", 0, 0, 0]], "relaxed_in": "vdW-DF3-opt2", "starting_structure": "a measured one from the Crystallography Open Database"}, "notes_on_the_results": {"notes": ["Elastic constants in GPa (atoms relaxed under strains of about 2%): C₁₁ = 278, C₁₂ = 169, C₄₄ = 71.9.", "A polycrystal, by Hill's mean: bulk modulus 205 GPa, shear modulus 64.3 GPa, Young's modulus 175 GPa, Poisson's ratio 0.36."]}, "run_times": {"this_calculation": ["The learned potential PET-OMat, finite-difference Hessian to precondition DFT's relaxation, 2 runs (1 atom): 1 s each on 4 vCPUs (AMD EPYC).", "VASP, vdW-DF3-opt2 relaxation in a fixed cell for the elastic constants, 2 runs (1 atom, 29×29×29 k-mesh, 1 step): 68 to 82 s each on 16 vCPUs (AMD EPYC).", "Together these used 40 vCPU-minutes."]}}